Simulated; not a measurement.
{"formula": "BaCaZnSb2", "space_group": "Cmc2_1", "property": "electronic permittivity and Born charges", "method": {"name": "HSE06 perturbation theory, with the ions held, on the structure from r²SCAN+rVV10", "program": "dft", "known_error": "In our tests of HSE06 on 19 crystals without moments, the electronic permittivity was typically 2% from the measured one, and at worst 35% too low."}, "notes": ["The structure's stability wasn't tested in HSE06.", "The values leave out spin–orbit coupling.", "The remaining notes are on the crystal's structure and ground state.", "With spin–orbit coupling a gap in r²SCAN+rVV10 is usually too narrow, so it needn't be nearer the real one than the gap without."], "caution": "Some of these results are doubtful; see the notes after them.", "values": {"electronic_permittivity": null, "refractive_index": null, "principal_refractive_indices": null, "birefringence": null, "reflectance_below_the_gap": null, "electronic_polarisability_Å3_per_formula_unit": null, "electronic_permittivity_tensor": null, "born_charges_e": null}, "structure": {"cell": {"a": 4.639, "b": 18.239, "c": 7.35}, "sites": [["Ba", "4a", 0, 0.2018, 0], ["Ca", "4a", 0, 0.0165, 0.2797], ["Zn", "4a", 0, 0.4121, 0.1242], ["Sb", "4a", 0, 0.1572, 0.5261], ["Sb", "4a", 0, 0.4409, 0.5009]], "relaxed_in": "r²SCAN+rVV10", "starting_structure": "a guess, made by putting other elements into another crystal's structure, and relaxing or resizing it with learned potentials"}, "ground_state": {"method": "r²SCAN+rVV10", "program": "dft", "energy_above_hull_meV_per_atom": 0, "magnetic_order": "none"}, "notes_on_the_results": {"notes": ["The numbers that follow are only as calculated, and are too unsure to count as results. The response to a field didn't converge with the k-points of our usual mesh, and no finer one was run.", "Electronic permittivity ε∞, with the ions held: 10.26 along a, 9.81 along b and 9.91 along c, with a mean of 10.00. Well below the gap and above the vibrations, the mean gives a refractive index of 3.162, and the birefringence is 0.070.", "Born charges in e, as means over directions: Ba +2.77 (principal values +2.11, +2.34 and +3.87), Ca +2.01 (principal values +1.44, +2.20 and +2.39), Zn +1.69 (principal values +1.34, +1.67 and +2.07), Sb1 −3.23 (principal values −3.44, −3.42 and −2.83), Sb2 −3.24 (principal values −3.43, −3.38 and −2.92).", "Where the gap without exact exchange is narrow or closed, as it is here, HSE06's electronic permittivity can be far off.", "The remaining notes are on the crystal's structure and ground state.", "In r²SCAN+rVV10, a gap as narrow as this crystal's is often half the real one, or less."]}, "run_times": {"this_property": ["HSE06 single point (10 atoms, 36 k-points): 21 s on 16 vCPUs (AMD EPYC).", "HSE06 DFPT permittivity and Born charges with their ground state (10 atoms, 36 k-points): 13 min on 32 vCPUs (Intel Xeon).", "Together these used 6.9 vCPU-hours."]}}